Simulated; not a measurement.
{"formula": "Ba2HgS5", "space_group": "Pnma", "property": "an insulator's quasiparticle gap, with spin–orbit coupling", "method": {"name": "G₀W₀ with spin–orbit coupling, starting from the crystal as relaxed in r²SCAN+rVV10", "program": "dft", "run_in": "G₀W₀ with spin–orbit coupling", "as_run": ["G₀W₀ from r²SCAN, by the DFT code, on the structure that r²SCAN+rVV10 relaxed in the DFT code, with the screening's full dependence on frequency and without phonons. Each band edge is then moved as spin–orbit coupling moves it in r²SCAN."], "by_quantity": ["band gap, least direct gap: G₀W₀ from r²SCAN, plus r²SCAN's shift by spin–orbit coupling"], "in_general": "One step of many-body perturbation theory corrects the band edges, usually r²SCAN's. With elements beyond Ni, each then moves as spin–orbit coupling moves it in r²SCAN. Excitons and phonons are left out. On 23 heavy-atom crystals it missed measured gaps by 0.2 eV on average and 0.9 at worst, mostly too wide. Beyond those, CsF's was 0.8 too narrow. Copper's filled d levels make gaps about 1 eV too narrow, probably partly because our basis is incomplete. The DFT code calculates the quasiparticle levels, and r²SCAN's with and without the coupling. Our own scripts extrapolate the first in plane waves and k-points, interpolate them onto the crystal's denser bands, and add the coupling's effect.", "caveats": ["No parameter was fitted to measurement, but r²SCAN is G₀W₀'s usual start here because it came nearest to measured gaps in tests, which may have included this crystal."]}, "notes": ["G₀W₀ from r²SCAN, by the DFT code, on the structure that r²SCAN+rVV10 relaxed in the DFT code, with the screening's full dependence on frequency and without phonons. Each band edge is then moved as spin–orbit coupling moves it in r²SCAN."], "structure": {"cell": {"a": 12.203, "b": 8.611, "c": 8.334}, "sites": [["Ba", "8d", 0.1878, 0.0067, 0.1431], ["Hg", "4c", 0.4915, 0.25, 0.9845], ["S", "4c", 0.1771, 0.25, 0.4448], ["S", "4c", 0.3056, 0.25, 0.9097], ["S", "4c", 0.4725, 0.25, 0.4296], ["S", "8d", 0.068, 0.5499, 0.8024]], "relaxed_in": "r²SCAN+rVV10", "starting_structure": "a measured one from the Crystallography Open Database"}, "values": {"band_gap_by_G₀W₀_plus_r²SCAN's_shift_by_spin–orbit_coupling_in_eV": 3.25, "least_direct_gap_by_G₀W₀_plus_r²SCAN's_shift_by_spin–orbit_coupling_in_eV": 3.25, "excess_of_the_least_direct_gap_over_the_band_gap_by_G₀W₀_plus_r²SCAN's_shift_by_spin–orbit_coupling_in_eV": 0}, "notes_on_the_results": {"notes": ["Band gap in G₀W₀, with spin–orbit coupling: 3.25 eV, direct, at a point near k = (0, 0, 0.42). Here k is in the reciprocal axes of the conventional cell. Without the coupling the band gap is 3.26 eV, and indirect. The steps and the error that follow are of that gap.", "In r²SCAN without rVV10, G₀W₀'s two edge states lie 1.93 eV apart. With bare exact exchange in place of r²SCAN's exchange and correlation they would lie 8.6 eV apart, so screening takes back 5.4 eV. The quasiparticles' weights Z are 0.77 at the top and 0.79 at the bottom.", "Convergence: 8 k-points, with the screening and the empty bands cut off at 100 eV, give an unconverged 3.18 eV. Extrapolating the mesh, from 4 and 8 points, changes that by 0.00 eV. Extrapolating the basis, by runs with harder PAW files and cutoffs of up to 260 eV on a coarser mesh, and by a remainder that is fitted to higher cutoffs in small cells, changes it by +0.08 eV. The numerical error is about ±0.06 eV, mostly from the basis."], "on_the_method": {"caveats": ["The numerical error is about ±0.06 eV, mostly from the basis."], "uncertainty_of_the_calculation": {"band gap": "0.06 eV"}}}, "run_times": {"this_calculation": ["G₀W₀@r²SCAN quasiparticle energies with their ground state, 2 runs (32 atoms): 68 s (4 k-points, 2,128 bands, 100 eV screening cutoff) and 92 s (1 k-point, 4,354 bands, 165 eV screening cutoff) on 16 vCPUs (AMD EPYC).", "G₀W₀@r²SCAN quasiparticle energies with their ground state, 2 runs (32 atoms): 2.1 min (8 k-points, 2,128 bands, 100 eV screening cutoff) and 4.3 min (1 k-point, 8,476 bands, 260 eV screening cutoff) on 60 vCPUs (AMD EPYC).", "G₀W₀@r²SCAN quasiparticle energies with their ground state, 2 runs (32 atoms, 1 k-point): 67 s (2,128 bands, 100 eV screening cutoff) and 79 s (2,279 bands, 105 eV screening cutoff) on 4 vCPUs (Intel Xeon).", "r²SCAN+rVV10 single point with band energies, 2 runs (32 atoms, 18 k-points, bands at 1 k-point): 10 to 11 s each on 16 vCPUs (Intel Xeon).", "r²SCAN single point (32 atoms, 18 k-points): 36 s on 4 vCPUs (Intel Xeon).", "r²SCAN single point (32 atoms, 75 k-points): 15 s on 16 vCPUs (AMD EPYC).", "r²SCAN single point with band energies, 3 runs (32 atoms, 18 k-points): from 10 s (bands at 10 k-points) to 35 s (bands at 48 k-points) on 16 vCPUs, summing to 55 s.", "r²SCAN single point with band energies (32 atoms, 18 k-points, bands at 1 k-point): 32 s on 4 vCPUs (Intel Xeon).", "r²SCAN+SOC single point with band energies (32 atoms, 18 k-points, with a search for the band edges over many further k-points): 51 s on 16 vCPUs (AMD EPYC).", "Together these used 8.0 vCPU-hours."]}}